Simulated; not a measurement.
{"formula": "BaCa2Al9", "space_group": "R-3m", "property": "optical response and colour of a metal", "method": {"name": "r²SCAN", "program": "dft", "known_error": "In our tests on 21 metals, its reflectance near 633 nm missed the measured one by 4 percentage points in the median, but by 19 to 28 in copper, TiN and AuAl₂, and in an earlier test by 38 in VN."}, "notes": ["The spectrum is that of independent particles, without local fields or spin–orbit coupling. The free electrons' damping isn't calculated, but taken as 0.1 eV. The transitions between bands are smeared by 0.1 eV, and their lifetimes, which would smooth peaks and dips, are left out.", "A reflectance is a flat surface's at normal incidence, and the colour is that of its mirror reflection in daylight. They and ε are means over polarisations. The film is free-standing and has that mean ε, and the sunlight is AM1.5G. The sphere is far smaller than the wavelength, and a value for a range is a mean over photon energy. The dip is the lowest clear local minimum from 390 to 750 nm, and its place is only rough.", "The lowest plasmon is taken as the first energy at which ε₁ rises through zero with an ε₂ under 2, or under 5 if that zero is sharp. The strongest peak of energy loss can lie far higher. Over 8 eV ε₁ often grazes zero, so the plasmon can be many eV wide, and another zero could have counted. Its energy hasn't been tested against measurement."], "values": {"unscreened_plasma_energy_of_free_electrons_eV": 4.04, "least_unscreened_plasma_energy_over_polarisations_eV": 3.97, "polarisation_of_plasmon_and_onset": "none, as they are those of the mean ε", "lowest_plasmon_eV": 12.74, "interband_onset_eV": null, "reflectance_percent": {"450 nm": 65, "550 nm": 64, "633 nm": 68, "650 nm": 69}, "permittivity_at_633_nm": {"ε1": -13, "ε2": 23}, "dip_in_reflectance": {"wavelength_nm": 390, "reflectance_percent": 63}, "interband_ε2": {"0.5 eV": 127, "0.75 eV": 85, "1 eV": 49, "1.25 eV": 42, "1.5 eV": 32, "2 eV": 22, "3 eV": 14, "5 eV": 3.9}, "plasmonic_quality_−ε1/ε2_at_633_nm": 0.54, "colour_CIELAB": {"L*": 84, "a*": 2, "b*": 0, "C*": 2}, "sunlight_absorbed_by_an_opaque_piece_percent": 30, "daylight_through_a_10_nm_film_percent": 19, "width_of_hyperbolic_range_eV": 0.0, "absorption_of_a_small_sphere_in_water_um2_per_um3": {"400 to 700 nm": 13, "700 to 1350 nm": 3.5}, "mean_interband_ε2_from_800_to_2500_nm": 61}, "structure": {"cell": {"a": 5.769, "c": 26.679}, "sites": [["Ba", "3a", 0, 0, 0], ["Ca", "6c", 0, 0, 0.1422], ["Al", "3b", 0, 0, 0.5], ["Al", "6c", 0, 0, 0.3358], ["Al", "18h", 0.1629, 0.8371, 0.2498]], "relaxed_in": "r²SCAN", "starting_structure": "a calculated one from the Alexandria database"}, "ground_state": {"method": "r²SCAN", "program": "dft", "energy_above_hull_meV_per_atom": 41, "magnetic_order": "none"}, "notes_on_the_results": {"notes": ["The free electrons' plasma energy is 4.04 eV (4.0 across c and 4.2 along c). With the transitions between bands, the lowest plasmon lies at 12.74 eV, where the mean ε₁ rises through zero and ε₂, with the free electrons' part, is 0.14.", "The mean ε₂ of the transitions between bands is already over 1 at 0.3 eV, the lowest energy that is looked at, so no onset is given. A clear window, in which it stays under 1 just above the plasmon, is looked for only where the plasmon lies under 5 eV.", "At 633 nm, depending on the polarisation, it reflects 67% across c and 70% along c, a contrast of 3 points.", "The absorption of a small sphere of it in water has no strong, clear peak between 0.5 and 5 eV, but rises to 94 μm² per μm³ by 5 eV. The sphere's plasmon needs ε₁ near −3.5 and a small ε₂."]}, "run_times": {"this_property": ["r²SCAN single point with independent-particle optics (12 atoms, 256 k-points, 120 bands, k·p interpolation between the k-points): 51 s on 4 vCPUs (AMD EPYC)."]}}